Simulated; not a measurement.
{"series": "Permittivity and gap: anatase TiO₂ with n times 1 Zn for Ti and 1 interstitial Zn, in the lowest arrangement found, stress-free", "what_changes": "the share", "about": "These values are gathered from the members' own records, and the series may have further members that aren't given here. A pair of members is compared in the methods that have both. The methods disagree on it if two put it in opposite orders, each by more than any stated margin, and it's otherwise too close to tell if one is within that margin. Signs are counted likewise. A percentage is null where the mean size is within the margin. Agreement between methods doesn't show that they're right.", "quantities": [{"quantity": "1000 over the mean static permittivity", "methods_and_checks": [{"for": ["n = 0"], "about": "DFT in VASP at 0 K, in small ordered cells, from structures that the learned potential PET-MAD proposed. Each functional has its own relaxations. A ferroelectric cell's permittivity is that of one frozen domain. So a dopant or strain that makes it more polar can lower it here, and yet raise it at room temperature, by bringing the Curie point nearer. No such permittivity has a check against measurements. Of the checks against measurements that bear on such cells, r²SCAN+rVV10 passed 1 and missed 2, as the members' records say."}, {"for": ["n = 1 in 16 formula units, Ti₁₅Zn₂O₃₂", "n = 1 in 8 formula units, Ti₇Zn₂O₁₆"], "about": "DFT in VASP at 0 K, in small ordered cells, from structures that the learned potential PET-MAD proposed. Each functional has its own relaxations. A ferroelectric cell's permittivity is that of one frozen domain. So a dopant or strain that makes it more polar can lower it here, and yet raise it at room temperature, by bringing the Curie point nearer. No such permittivity has a check against measurements. Of the checks against measurements that bear on such cells, r²SCAN+rVV10 passed 1 and missed 3, as the members' records say. It missed the check of changes with doping and alloying. A doped cell is one arrangement in one shape of cell, either of which can decide the sign of a change."}], "members": [{"member": "n = 0", "r²SCAN+rVV10": 21.0, "PBEsol": 19.3, "LDA": 22.4}, {"member": "n = 1 in 16 formula units, Ti₁₅Zn₂O₃₂", "note": "By formal charges, its ions' shifts give a polarisation in µC/cm² of 3.2 in r²SCAN+rVV10, 3.6 in PBEsol and 3.6 in the LDA. Its own record lists a doubt.", "r²SCAN+rVV10": 12.6, "PBEsol": 12.6, "LDA": 16.8}, {"member": "n = 1 in 8 formula units, Ti₇Zn₂O₁₆", "note": "As the cell repeats, its added Zn atoms form endless rows of sites under 4 Å apart. By formal charges, its ions' shifts give a polarisation in µC/cm² of 9.2 in r²SCAN+rVV10, 9.6 in PBEsol and 9.6 in the LDA. Its own record lists a doubt.", "r²SCAN+rVV10": 23.7, "PBEsol": 22.0, "LDA": 23.1}], "agreement": {"margin": 0.4, "all methods": {"on_each_member's_sign": {"agree": 3, "disagree": 0}, "on_each_pair's_order": {"agree": 3, "disagree": 0}}, "PBEsol against r²SCAN+rVV10": {"on_each_member's_sign": {"agree": 3, "disagree": 0}, "on_each_pair's_order": {"agree": 3, "disagree": 0}, "mean_difference": -1.13, "mean_absolute_difference_as_percent_of_the_mean_size": 5.9, "mean_absolute_difference_in_changes_between_members_as_percent_of_their_mean_size": 15.3}, "LDA against r²SCAN+rVV10": {"on_each_member's_sign": {"agree": 3, "disagree": 0}, "on_each_pair's_order": {"agree": 3, "disagree": 0}, "mean_difference": 1.67, "mean_absolute_difference_as_percent_of_the_mean_size": 10.8, "mean_absolute_difference_in_changes_between_members_as_percent_of_their_mean_size": 43.2}}}, {"quantity": "the permittivity between fields of ±1 MV/cm along the most polarisable axis", "methods_and_checks": [{"for": ["n = 0"], "about": "DFT in VASP at 0 K, in small ordered cells, from structures that the learned potential PET-MAD proposed. Each functional has its own relaxations. Of the checks against measurements that bear on such cells, r²SCAN+rVV10 passed none and missed 1, as the members' records say."}, {"for": ["n = 1 in 16 formula units, Ti₁₅Zn₂O₃₂", "n = 1 in 8 formula units, Ti₇Zn₂O₁₆"], "about": "DFT in VASP at 0 K, in small ordered cells, from structures that the learned potential PET-MAD proposed. Each functional has its own relaxations. Of the checks against measurements that bear on such cells, r²SCAN+rVV10 passed none and missed 1, as the members' records say. A doped cell is one arrangement in one shape of cell, either of which can decide the sign of a change."}], "members": [{"member": "n = 0", "r²SCAN+rVV10": 57.3, "PBEsol": 62.6, "LDA": 53.1}, {"member": "n = 1 in 16 formula units, Ti₁₅Zn₂O₃₂", "note": "Its own record lists a doubt.", "r²SCAN+rVV10": 80.2, "PBEsol": 91.1, "LDA": 71.7}, {"member": "n = 1 in 8 formula units, Ti₇Zn₂O₁₆", "note": "As the cell repeats, its added Zn atoms form endless rows of sites under 4 Å apart. Its own record lists a doubt.", "r²SCAN+rVV10": 49.2, "PBEsol": 54.1, "LDA": 50.3}], "agreement": {"margin": 2.2, "all methods": {"on_each_member's_sign": {"agree": 3, "disagree": 0}, "on_each_pair's_order": {"agree": 3, "disagree": 0}}, "PBEsol against r²SCAN+rVV10": {"on_each_member's_sign": {"agree": 3, "disagree": 0}, "on_each_pair's_order": {"agree": 3, "disagree": 0}, "mean_difference": 7.03, "mean_absolute_difference_as_percent_of_the_mean_size": 11.3, "mean_absolute_difference_in_changes_between_members_as_percent_of_their_mean_size": 19.4}, "LDA against r²SCAN+rVV10": {"on_each_member's_sign": {"agree": 3, "disagree": 0}, "on_each_pair's_order": {"agree": 3, "disagree": 0}, "mean_difference": -3.87, "mean_absolute_difference_as_percent_of_the_mean_size": 7.4, "mean_absolute_difference_in_changes_between_members_as_percent_of_their_mean_size": 31.0}}}, {"quantity": "the gap, in eV", "methods_and_checks": [{"for": ["n = 0"], "about": "DFT in VASP at 0 K, in small ordered cells, from structures that the learned potential PET-MAD proposed. Each functional has its own relaxations, but for the hybrids and any G₀W₀, which are on the r²SCAN+rVV10 structures. Of the checks against measurements that bear on such cells, HSE06 passed 1 and missed none, as the members' records say."}, {"for": ["n = 1 in 16 formula units, Ti₁₅Zn₂O₃₂", "n = 1 in 8 formula units, Ti₇Zn₂O₁₆"], "about": "DFT in VASP at 0 K, in small ordered cells, from structures that the learned potential PET-MAD proposed. Each functional has its own relaxations, but for the hybrids and any G₀W₀, which are on the r²SCAN+rVV10 structures. Of the checks against measurements that bear on such cells, HSE06 passed 1 and missed none, as the members' records say. A doped cell is one arrangement in one shape of cell, either of which can decide the sign of a change."}], "members": [{"member": "n = 0", "r²SCAN+rVV10": 2.55, "PBEsol": 2.14, "LDA": 2.11, "HSE06": 3.69, "dielectric-dependent hybrid": 3.5, "G₀W₀": 3.91}, {"member": "n = 1 in 16 formula units, Ti₁₅Zn₂O₃₂", "note": "Its own record lists a doubt.", "r²SCAN+rVV10": 2.23, "PBEsol": 1.89, "LDA": 1.85, "HSE06": 3.5, "dielectric-dependent hybrid": 3.33}, {"member": "n = 1 in 8 formula units, Ti₇Zn₂O₁₆", "note": "As the cell repeats, its added Zn atoms form endless rows of sites under 4 Å apart. Its own record lists a doubt.", "r²SCAN+rVV10": 2.44, "PBEsol": 2.07, "LDA": 1.94, "HSE06": 3.6, "dielectric-dependent hybrid": 3.53}], "agreement": {"margin": 0.02, "all methods": {"on_each_member's_sign": {"agree": 3, "disagree": 0}, "on_each_pair's_order": {"agree": 2, "disagree": 1}}, "PBEsol against r²SCAN+rVV10": {"on_each_member's_sign": {"agree": 3, "disagree": 0}, "on_each_pair's_order": {"agree": 3, "disagree": 0}, "mean_difference": -0.373, "mean_absolute_difference_as_percent_of_the_mean_size": 15.5, "mean_absolute_difference_in_changes_between_members_as_percent_of_their_mean_size": 21.9}, "LDA against r²SCAN+rVV10": {"on_each_member's_sign": {"agree": 3, "disagree": 0}, "on_each_pair's_order": {"agree": 3, "disagree": 0}, "mean_difference": -0.44, "mean_absolute_difference_as_percent_of_the_mean_size": 18.3, "mean_absolute_difference_in_changes_between_members_as_percent_of_their_mean_size": 37.5}, "HSE06 against r²SCAN+rVV10": {"on_each_member's_sign": {"agree": 3, "disagree": 0}, "on_each_pair's_order": {"agree": 3, "disagree": 0}, "mean_difference": 1.19, "mean_absolute_difference_as_percent_of_the_mean_size": 49.4, "mean_absolute_difference_in_changes_between_members_as_percent_of_their_mean_size": 40.6}, "dielectric-dependent hybrid against r²SCAN+rVV10": {"on_each_member's_sign": {"agree": 3, "disagree": 0}, "on_each_pair's_order": {"agree": 2, "disagree": 1}, "mean_difference": 1.05, "mean_absolute_difference_as_percent_of_the_mean_size": 43.5, "mean_absolute_difference_in_changes_between_members_as_percent_of_their_mean_size": 46.9}}}]}